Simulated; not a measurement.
{"formula": "Sr3WO6", "space_group": "Cc", "property": "surface energy and band edges", "of": {"face": "(1 0 -1)", "terminations": ["2 O, with Sr at 0.85 Å beneath it as cut", "SrO, with O at 0.10 Å beneath it as cut"]}, "method": {"name": "r²SCAN on a slab", "program": "dft"}, "notes": ["The cut breaks 22.0 Sr–O (2.37 to 3.13 Å) and 1.9 W–O (1.89 to 1.94 Å) bonds per nm², for the two new faces together.", "The slab's two sides differ, so its energy and stress are their means, and any pair of numbers is in the order of the terminations.", "The slab is bare and stoichiometric. A learned potential (PET-OMat) chose its cut.", "The values leave out spin–orbit coupling.", "The remaining notes are on the crystal's structure and ground state.", "In a wide-gap oxide of Ti, V, Nb, Ta, Mo or W, the gap in r²SCAN is typically 0 to 15% below the measured edge of absorption, by our tests."], "caution": "Some of these results are doubtful; see the notes after them.", "structure": {"cell": {"a": 10.074, "b": 17.693, "c": 10.182, "beta": 108.66}, "sites": [["Sr", "4a", 0, 0.0674, 0], ["Sr", "4a", 0.0606, 0.259, 0.8729], ["Sr", "4a", 0.0664, 0.1046, 0.3821], ["Sr", "4a", 0.1001, 0.4251, 0.4006], ["Sr", "4a", 0.3269, 0.4051, 0.124], ["Sr", "4a", 0.335, 0.2645, 0.6063], ["Sr", "4a", 0.3382, 0.0918, 0.1838], ["Sr", "4a", 0.4192, 0.223, 0.9697], ["Sr", "4a", 0.4344, 0.0756, 0.5438], ["W", "4a", 0.2027, 0.0846, 0.7504], ["W", "4a", 0.2052, 0.4179, 0.7557], ["W", "4a", 0.2107, 0.2542, 0.2606], ["O", "4a", 0.0429, 0.382, 0.6104], ["O", "4a", 0.049, 0.0235, 0.7591], ["O", "4a", 0.0768, 0.156, 0.6282], ["O", "4a", 0.0905, 0.4148, 0.8762], ["O", "4a", 0.0923, 0.1701, 0.1723], ["O", "4a", 0.1028, 0.3165, 0.1215], ["O", "4a", 0.1184, 0.2708, 0.393], ["O", "4a", 0.1503, 0.4805, 0.1982], ["O", "4a", 0.2006, 0.137, 0.9156], ["O", "4a", 0.2052, 0.0276, 0.5826], ["O", "4a", 0.2728, 0.316, 0.8165], ["O", "4a", 0.3098, 0.4119, 0.6287], ["O", "4a", 0.3197, 0.1755, 0.3923], ["O", "4a", 0.3421, 0.333, 0.3598], ["O", "4a", 0.3403, 0.0122, 0.8515], ["O", "4a", 0.3435, 0.2375, 0.1661], ["O", "4a", 0.3542, 0.4579, 0.9083], ["O", "4a", 0.3646, 0.1434, 0.7425]], "relaxed_in": "r²SCAN", "starting_structure": "a calculated one from the Materials Project", "slab": {"atoms": 300, "thickness_A": 20.6, "surface_cell": {"a": 11.81, "b": 17.69, "gamma": 90.0}}}, "values": {"mean_surface_energy_J_per_m2": null, "ionisation_energy_eV": null, "electron_affinity_eV": null}, "ground_state": {"method": "r²SCAN", "program": "dft", "energy_above_hull_meV_per_atom": 0, "magnetic_order": "none"}, "notes_on_the_results": {"notes": ["As cut, the slab has an electric field inside, from a polar cut or from charge that passes between its sides, and it wasn't relaxed. Another termination of this face needn't have one. Such a field tilts a slab's levels, and makes its energy depend on its thickness. So its figures are unreliable, and none is given as a value."], "on_the_method": {"known_error": "None applies, since it gives no value."}}, "run_times": {"this_property": ["The learned potential PET-OMat, first guess at the structure, which DFT may not use (60 atoms): 21 s on 4 vCPUs (AMD EPYC).", "The learned potential PET-OMat, screening and relaxations of candidate slabs, 9 runs: from 10 s (at most 128 atoms) to 16 min (at most 200 atoms, 7 faces) on 16 vCPUs (AMD EPYC), summing to 46 min.", "r²SCAN single point, 27 runs: from 15 s (60 atoms, 12 k-points) to 25 min (180 atoms, 36 k-points, cell with vacuum) on 16 vCPUs (AMD EPYC), summing to 3.1 h.", "r²SCAN single point, 4 runs (300 atoms, 20 k-points, cell with vacuum): 31 to 42 min each on 32 vCPUs (Intel Xeon), summing to 2.5 h.", "r²SCAN relaxation in a fixed cell, 2 runs (4 k-points, cell with vacuum): 1.8 min (120 atoms, 7 steps) and 5.8 min (180 atoms, 14 steps) on 16 vCPUs (AMD EPYC).", "r²SCAN single point with band energies, 2 runs: 14 s (60 atoms, 8 k-points, bands at 1 k-point) and 7.0 min (180 atoms, 4 k-points, bands at 14 k-points, cell with vacuum) on 16 vCPUs (AMD EPYC).", "HSE06 single point (60 atoms, 8 k-points): 30 s on 32 vCPUs (AMD EPYC).", "Together these used 146 vCPU-hours.", "These runs were for 10 cuts of its faces together."]}}